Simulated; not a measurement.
{"formula": "Ba2TiSi2O8", "space_group": "P4bm", "property": "relaxed structure and formation energy", "method": {"name": "r²SCAN", "program": "dft", "known_error": "On oxides and halides in our tests, it missed measured formation enthalpies by 0.07 eV per atom and volumes by 1% on average. Its competing phases and elements may have used any of our builds. Put on one zero, their energies agreed within 0.13 meV per atom in nine of ten, but about one magnetic run in fifty ended in another state."}, "notes": ["A learned potential took the relaxation's first steps, and DFT finished it. No distortion of lower symmetry was looked for, except any that an order of spins or orbitals brings, so the crystal may be unstable against one.", "The hull is built from a list of measured and predicted phases of these elements, in the same method. Most of those were relaxed by a learned potential and then loosely by DFT, which in a few left the potential's cell as it was.", "In our tests the cohesive energies of 22 transition metals missed by 0.4 eV per atom on average, and a compound carries its elements' errors in proportion.", "A label such as O1 counts that element's sites, in the structure's order.", "The formation energy is relative to bcc Ba, ω-Ti (lower in r²SCAN than its usual form), diamond Si and O₂ molecules.", "Our list of phases has no other structure of this formula, so none was compared.", "In a wide-gap oxide of Ti, V, Nb, Ta, Mo or W, the gap in r²SCAN is typically 0 to 15% below the measured edge of absorption, by our tests."], "structure": {"cell": {"a": 8.552, "c": 5.214}, "sites": [["Ba", "4c", 0.1731, 0.6731, 0], ["Ti", "2a", 0, 0, 0.4596], ["Si", "4c", 0.3719, 0.8719, 0.4831], ["O", "2a", 0, 0, 0.7833], ["O", "2b", 0.5, 0, 0.3673], ["O", "4c", 0.3736, 0.8736, 0.7884], ["O", "8d", 0.0772, 0.2073, 0.3518]], "relaxed_in": "r²SCAN", "before_relaxation": {"source": "a measured one from the Crystallography Open Database", "space_group": "P4bm", "cell": {"a": 8.527, "c": 5.21}, "sites": [["Ba", "4c", 0.173, 0.673, 0], ["Ti", "2a", 0, 0, 0.4646], ["Si", "4c", 0.372, 0.872, 0.4871], ["O", "2a", 0, 0, 0.7904], ["O", "2b", 0.5, 0, 0.3707], ["O", "4c", 0.3741, 0.8741, 0.7949], ["O", "8d", 0.0772, 0.2076, 0.3571]]}}, "values": {"formation_energy_eV_per_atom": -3.291, "energy_above_hull_meV_per_atom": 0, "cohesive_energy_eV_per_atom": 6.43, "band_gap_eV": 4.39, "gap_is_direct": false, "least_direct_gap_eV": 4.46, "density_g_per_cm3": 4.41, "volume_Å3_per_atom": 14.67, "magnetic_order": "none", "dimensions_of_bonding": 3, "is_polar": true, "nearest_neighbours_Å": {"Si–O": 1.59, "Ti–O": 1.69, "Ba–O": 2.66}, "neighbours": {"Ba": "10 O (8 at 2.66 to 3.00 and 2 at 3.36 Å) [3 more O at 3.91 to 4.01 Å]", "Ti": "5 O (1 at 1.69 and 4 at 1.97 Å) [TiO₅ square pyramid]", "Si": "4 O (1 at 1.59, 2 at 1.62 and 1 at 1.66 Å) [SiO₄ tetrahedron, angles 104 to 115°]", "O1": "1 Ti at 1.69 Å and 4 Ba at 3.36 Å", "O2": "2 Si at 1.66 Å (137° apart) and 2 Ba at 2.84 Å", "O3": "1 Si at 1.59 Å and 3 Ba (1 at 2.66 and 2 at 2.82 Å)", "O4": "1 Si at 1.62 Å, 1 Ti at 1.97 Å (Si–O–Ti 138°) and 2 Ba at 2.83 and 3.00 Å"}, "shortest_distances_of_other_pairs_Å": {"Si–Si": 3.1, "Ti–Si": 3.37, "Ba–Si": 3.48, "Ba–Ti": 3.97}, "lowest_mixture_of_other_formulas": [{"formula": "BaSiO3", "space_group": "C2/c", "share_of_atoms": 0.615, "formation_energy_eV_per_atom": -3.243, "structure_is_from": "the Materials Project"}, {"formula": "Ba4Ti13O30", "space_group": "Cmce", "share_of_atoms": 0.241, "formation_energy_eV_per_atom": -3.389, "structure_is_from": "the Materials Project"}, {"formula": "BaTiSi3O9", "space_group": "P-6c2", "share_of_atoms": 0.144, "formation_energy_eV_per_atom": -3.201, "structure_is_from": "the Materials Project"}], "energy_above_that_mixture_meV_per_atom": -19}, "measured": ["Measured at an unlisted temperature: a = 8.527 Å and c = 5.210 Å (Ferroelectrics 62, 17, 1985; COD 1530353). The relaxed volume is 0.7% larger. In the measured cell, the relaxed fractional coordinates put every atom within 0.03 Å of its measured place.", "The measured refractive index is 1.757, for light of 852 nm polarised along c, on a single crystal (Shen et al., Crystals, 2017).", "The measured refractive index is 1.758, for light of 852 nm polarised in the basal plane, on a single crystal (Shen et al., Crystals, 2017).", "The measured piezoelectric coefficient d₃₃ is about 4 pC/N, by the IEEE standard method, on a single crystal (Manley et al., Nature Communications, 2018).", "Measured: density 4.446 g/cm³ (fresnoite, tetragonal, single crystal).", "Measured: density 4.45 g/cm³ (fresnoite, single crystal, synthetic).", "Measured: volume 14.54 Å³/atom (diffraction).", "Measured: volume 16.17 Å³/atom (diffraction)."], "notes_on_the_results": {"notes": ["Through its 10 O, Ba shares faces with 5 Ba, edges with 2 Ti and 3 Si, and corners with 2 Ba, 2 Ti and 3 Si. Through its 5 O, Ti shares edges with 4 Ba, and corners with 4 Ba and 4 Si. Through its 4 O, Si shares edges with 3 Ba, and corners with 3 Ba, 2 Ti and 1 Si (Si–O–Si 137°).", "The relaxed crystal is itself among the listed phases, one from the Materials Project, and the Materials Project or the COD lists a sample in its space group.", "No moments survive from a start with parallel spins.", "The band gap is indirect, from a point near k = (0.25, 0.25, 0) to Γ. At their nearest, the two edges' k-points lie 0.26 Å⁻¹ apart. The least direct gap lies at a point near k = (0.17, 0.17, 0). Here k is in the reciprocal axes of the conventional cell."]}, "run_times": {"relaxation_and_ground_state": ["The learned potential PET-MAD, first guess at the structure, which DFT may not use (26 atoms): 14 s on 4 vCPUs (AMD EPYC).", "r²SCAN single point, 2 runs (26 atoms): 16 s (24 k-points, spin-polarised) and 20 s (90 k-points) on 4 vCPUs (AMD EPYC).", "r²SCAN relaxation (26 atoms, 24 k-points, 6 steps): 16 s on 4 vCPUs (AMD EPYC).", "r²SCAN single point with band energies, 2 runs (26 atoms, 24 k-points): 9 s (bands at 40 k-points) and 11 s (bands at 25 k-points) on 16 vCPUs (AMD EPYC).", "r²SCAN single point with band energies, 2 runs (26 atoms, 24 k-points, bands at 13 k-points): 26 to 27 s each on 4 vCPUs (AMD EPYC).", "Together these used 13 vCPU-minutes."]}}